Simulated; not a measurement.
{"formula": "C4H9CuNO3", "space_group": "P2_1/c", "property": "one free layer's structure and bands, and the energy to peel it off the crystal", "method": {"name": "r²SCAN+rVV10, with HSE06 for the gap that is marked so", "program": "dft", "known_error": "Layers with moments or a Hubbard U are all but untested against measurement, and in our tests of r²SCAN+rVV10 on others its exfoliation energies lay within the wide scatter of measurements for three crystals and 35% under the one measurement for a fourth, the gaps of 11 monolayers were on average a fifth narrower than tunnelling spectra give on a substrate (which itself narrows them), and the ionisation energies of three dichalcogenides were within 0.15 eV of the usual values on a substrate, so that with the narrow gaps their affinities came out 0.4 to 0.6 eV too large, while wide-gap BN's ionisation energy was 1.5 eV too small. Those tests were all without HSE06."}, "notes": ["X lies along the layer's a, and Y along its b.", "The layer's values leave out spin–orbit coupling.", "The free layer keeps the order of spins that it has within the crystal, and no other was tried.", "The shortest contact between the crystal's layers is H–H.", "The layer was relaxed with about 14 Å of vacuum between its images, keeping its symmetry, and wasn't tested for distortions or unstable vibrations. Its cell is converged to about 0.3% by its stress, with any steps made between relaxations in fixed cells.", "The space group and the ground state are the bulk crystal's, as are the sizes of the errors in the later notes, though their warnings about the method hold for the layer too.", "The remaining notes are on the crystal's structure and ground state.", "r²SCAN binds monovalent Cu in oxides too weakly against divalent Cu and the metal, by about 0.1 eV for each Cu atom in our test against measurement. So it makes Cu₂O unstable against CuO and Cu, though the real one is stable.", "Without a U, the gap in r²SCAN+rVV10 of a compound with moments on an open d shell can be several times too narrow.", "r²SCAN+rVV10 can choose the wrong magnetic order, or give one to a crystal that really has none."], "caution": "Some of these results are doubtful; see the notes after them.", "structure": {"free_layer": {"layer_group_in_its_standard_setting": "p2_1/b11", "cell": {"a": 8.256, "b": 8.674, "gamma": 90.0}, "columns": ["element", "x", "y", "height_Å", "moment_within_its_sphere_μB"], "atoms": [["N", 0.321, 0.3874, -1.516, 0.03], ["N", 0.821, 0.1126, -1.516, 0.03], ["N", 0.179, 0.8874, 1.516, -0.03], ["N", 0.679, 0.6126, 1.516, -0.03], ["H", 0.0816, 0.3609, -4.274, 0.0], ["H", 0.5816, 0.1391, -4.274, 0.0], ["H", 0.3585, 0.3594, -3.595, 0.0], ["H", 0.8585, 0.1406, -3.595, 0.0], ["H", 0.2792, 0.5395, -3.08, 0.0], ["H", 0.7792, 0.9605, -3.08, 0.0], ["H", 0.3514, 0.0842, -2.876, 0.0], ["H", 0.8514, 0.4158, -2.876, 0.0], ["H", 0.0926, 0.2372, -2.875, 0.0], ["H", 0.5926, 0.2628, -2.875, 0.0], ["H", 0.4845, 0.9255, -2.806, 0.0], ["H", 0.9845, 0.5745, -2.806, 0.0], ["H", 0.0233, 0.8068, -2.217, 0.0], ["H", 0.5233, 0.6932, -2.217, 0.0], ["H", 0.4334, 0.4338, -1.343, 0.0], ["H", 0.9334, 0.0662, -1.343, 0.0], ["H", 0.3333, 0.2721, -1.328, 0.0], ["H", 0.8333, 0.2279, -1.328, 0.0], ["H", 0.1667, 0.7721, 1.328, 0.0], ["H", 0.6667, 0.7279, 1.328, 0.0], ["H", 0.0666, 0.9338, 1.343, 0.0], ["H", 0.5666, 0.5662, 1.343, 0.0], ["H", 0.4767, 0.3068, 2.217, 0.0], ["H", 0.9767, 0.1932, 2.217, 0.0], ["H", 0.0155, 0.4255, 2.806, 0.0], ["H", 0.5155, 0.0745, 2.806, 0.0], ["H", 0.4074, 0.7372, 2.875, 0.0], ["H", 0.9074, 0.7628, 2.875, 0.0], ["H", 0.1486, 0.5842, 2.876, 0.0], ["H", 0.6486, 0.9158, 2.876, 0.0], ["H", 0.2208, 0.0395, 3.08, 0.0], ["H", 0.7208, 0.4605, 3.08, 0.0], ["H", 0.1415, 0.8594, 3.595, 0.0], ["H", 0.6415, 0.6406, 3.595, 0.0], ["H", 0.4184, 0.8609, 4.274, 0.0], ["H", 0.9184, 0.6391, 4.274, 0.0], ["Cu", 0.1768, 0.4736, -0.13, 0.64], ["Cu", 0.6768, 0.0264, -0.13, 0.64], ["Cu", 0.3232, 0.9736, 0.13, -0.64], ["Cu", 0.8232, 0.5264, 0.13, -0.64], ["C", 0.1024, 0.3579, -3.192, 0.0], ["C", 0.6024, 0.1421, -3.192, 0.0], ["C", 0.2729, 0.4153, -2.912, 0.0], ["C", 0.7729, 0.0848, -2.912, 0.0], ["C", 0.4708, 0.0471, -2.512, 0.0], ["C", 0.9708, 0.4529, -2.512, 0.0], ["C", 0.1286, 0.8297, -1.564, 0.0], ["C", 0.6286, 0.6703, -1.564, 0.0], ["C", 0.3714, 0.3297, 1.564, 0.0], ["C", 0.8714, 0.1703, 1.564, 0.0], ["C", 0.0292, 0.5471, 2.512, 0.0], ["C", 0.5292, 0.9529, 2.512, 0.0], ["C", 0.2271, 0.9153, 2.912, 0.0], ["C", 0.7271, 0.5847, 2.912, 0.0], ["C", 0.3976, 0.8579, 3.192, 0.0], ["C", 0.8976, 0.6421, 3.192, 0.0], ["O", 0.2218, 0.7236, -1.258, 0.0], ["O", 0.7218, 0.7764, -1.258, 0.0], ["O", 0.1418, 0.9696, -1.171, -0.05], ["O", 0.6418, 0.5304, -1.171, -0.05], ["O", 0.4764, 0.0635, -1.114, 0.01], ["O", 0.9764, 0.4365, -1.114, 0.01], ["O", 0.0236, 0.5635, 1.114, -0.01], ["O", 0.5236, 0.9365, 1.114, -0.01], ["O", 0.3582, 0.4696, 1.171, 0.05], ["O", 0.8582, 0.0304, 1.171, 0.05], ["O", 0.2782, 0.2236, 1.258, 0.0], ["O", 0.7782, 0.2764, 1.258, 0.0]], "relaxed_in": "r²SCAN+rVV10"}, "bulk_crystal": {"cell": {"a": 8.288, "b": 8.62, "c": 8.318, "beta": 99.54}, "sites": [["N", "4e", 0.1843, 0.1136, 0.3506], ["H", "4e", 0.1589, 0.2288, 0.3616], ["H", "4e", 0.1648, 0.0644, 0.4581], ["H", "4e", 0.26, 0.6954, 0.0579], ["H", "4e", 0.3411, 0.2291, 0.6495], ["H", "4e", 0.3445, 0.5696, 0.5468], ["H", "4e", 0.3507, 0.0872, 0.9114], ["H", "4e", 0.3812, 0.5333, 0.8386], ["H", "4e", 0.438, 0.149, 0.4283], ["H", "4e", 0.4818, 0.6543, 0.3339], ["Cu", "4e", 0.0151, 0.027, 0.1787], ["C", "4e", 0.1877, 0.6714, 0.1558], ["C", "4e", 0.3061, 0.0518, 0.0233], ["C", "4e", 0.3557, 0.0911, 0.3297], ["C", "4e", 0.3861, 0.1513, 0.1659], ["O", "4e", 0.1348, 0.0651, -0.001], ["O", "4e", 0.1427, 0.5302, 0.1651], ["O", "4e", 0.1551, 0.722, 0.745]], "relaxed_in": "r²SCAN+rVV10", "starting_structure": "a measured one from the Crystallography Open Database"}}, "values": {"exfoliation_energy_meV_per_Å2": 13.4, "exfoliation_energy_meV_per_atom": 13, "layer_band_gap_eV": 1.86, "layer_gap_is_direct": null, "layer_least_direct_gap_eV": 1.88, "layer_least_direct_gap_at": "Γ", "layer_band_gap_hse06_eV": 4.15, "layer_ionisation_energy_eV": 4.28, "layer_electron_affinity_eV": 2.42, "layer_magnetic_order": "antiferromagnetic", "layer_thickness_between_outermost_nuclei_Å": 8.55, "layer_strain_when_freed_percent": {"least": -0.7, "greatest": 0.6}, "layer_spacing_in_the_crystal_Å": 8.17, "shortest_contact_between_layers_Å": 2.37}, "ground_state": {"method": "r²SCAN+rVV10", "program": "dft", "energy_above_hull_meV_per_atom": 170, "magnetic_order": "antiferromagnetic"}, "notes_on_the_results": {"notes": ["The layer's gap comes out indirect, with its valence top at Γ and its conduction bottom at a point 0.9 of the way from Γ to X, but by under 0.1 eV, too little for the method to settle.", "In HSE06, by the DFT code, at the same positions and without spin–orbit coupling, the layer's gap is 4.15 eV. The crystal's gap in HSE06 is 4.12 eV."]}, "run_times": {"this_property": ["r²SCAN+rVV10 single point, 11 runs (72 atoms, spin-polarised): from 35 s to 59 s (both of those: 36 k-points) on 16 vCPUs (AMD EPYC), summing to 8.2 min.", "r²SCAN+rVV10 relaxation in a fixed cell, 7 runs (72 atoms, spin-polarised): from 54 s (9 k-points, cell with vacuum, 5 steps) to 2.1 min (36 k-points, 9 steps) on 16 vCPUs (AMD EPYC), summing to 9.6 min.", "r²SCAN+rVV10 single point with band energies, 3 runs (72 atoms, 9 k-points, spin-polarised, cell with vacuum): from 1.9 min (bands at 24 k-points) to 2.9 min (bands at 46 k-points) on 16 vCPUs (AMD EPYC), summing to 7.4 min.", "HSE06 single point with band energies, 2 runs (72 atoms, spin-polarised): 87 s (4 k-points, bands at 1 k-point, cell with vacuum) and 92 s (16 k-points, bands at 2 k-points) on 32 vCPUs (AMD EPYC).", "Together these used 8.3 vCPU-hours."]}}